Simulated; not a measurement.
{"material": "amorphous Si₅₅B₃₆Zr₉ oxide", "nominal_atomic_percent": {"B": 12.77, "O": 64.54, "Si": 19.5, "Zr": 3.19}, "how_its_cells_were_made": "The learned potential PET-MAD-S 1.6 cooled 6 melts of about 100 atoms (starting temperature 4200 to 4500 K) at 120 K/ps, with its pressure corrected to DFT's, to 45% of their starting temperature, and then to 300 K in a few ps. VASP, in r²SCAN+rVV10 without spin, then relaxed each glass's atoms and volume at 0 K. Springs kept the hot anions from pairing. So fast a quench leaves more disorder than a real glass has, and the composition may really crystallise or unmix.", "cell": "Number 3 of 6. One cell's values scatter about the glass's.", "atoms_in_the_cell": {"B": 14, "O": 67, "Si": 20, "Zr": 3}, "structure": {"method": "A learned potential's quench, last relaxed in r²SCAN+rVV10 by our DFT code.", "cubic_cell_side_angstrom": 11.304, "positions_angstrom": {"B": [[2.9, 8.39, 2.59], [0.54, 11.01, 3.66], [6.16, 8.41, 8.3], [9.42, 7.84, 3.12], [10.06, 0.35, 7.46], [2.07, 4.43, 0.17], [9.31, 0.06, 0.37], [7.07, 7.41, 3.56], [8.66, 2.5, 0.27], [10.82, 8.97, 2.96], [4.42, 4.22, 0.88], [0.94, 10.82, 7.81], [3.83, 8.76, 8.93], [9.27, 2.62, 7.71]], "O": [[10.7, 0.46, 3.84], [0.06, 0.26, 6.94], [0.85, 3.6, 8.42], [7.87, 4.04, 3.86], [2.21, 11.01, 7.49], [8.36, 7.03, 3.26], [2.74, 5.31, 7.69], [5.62, 3.18, 7.22], [6.66, 8.63, 3.15], [3.84, 1.55, 6.15], [8.99, 2.1, 2.69], [7.34, 11.21, 8.98], [7.48, 3.25, 0.59], [4.98, 0.91, 8.45], [2.85, 8.71, 1.27], [6.43, 1.9, 4.64], [3.97, 8.77, 3.37], [1.05, 5.28, 4.2], [5.15, 1.63, 1.96], [5.44, 10.3, 1.71], [3.61, 5.87, 3.87], [9.41, 10.99, 1.69], [6.79, 2.42, 9.58], [0.34, 10.1, 8.78], [5.25, 4.51, 1.92], [10.4, 7.92, 2.12], [3.29, 2.84, 8.41], [5.5, 10.7, 4.3], [0.5, 9.88, 2.88], [11.07, 4.94, 6.44], [9.84, 3.13, 0.04], [5.71, 0.48, 10.95], [6.15, 7.09, 8.64], [1.34, 2.95, 5.61], [7.07, 4.98, 9.84], [9.58, 3.81, 8.35], [11.11, 5.97, 8.84], [9.89, 4.58, 2.15], [8.53, 2.59, 6.58], [8.55, 1.16, 0.09], [6.25, 6.56, 4.21], [3.19, 9.23, 10.04], [5.42, 4.22, 4.65], [9.86, 8.86, 3.98], [8.69, 6.86, 9.09], [6.89, 11.29, 6.38], [2.2, 7.06, 5.78], [7.48, 5.33, 7.18], [3.07, 4.28, 1.09], [9.79, 1.46, 8.2], [8.07, 11.28, 3.98], [7.23, 8.95, 7.63], [1.05, 10.07, 11.28], [9.88, 10.64, 10.69], [1.69, 0.08, 4.25], [9.24, 10.61, 7.26], [1.91, 7.6, 3.14], [3.24, 7.85, 8.09], [9.96, 5.82, 11.18], [5.1, 9.2, 8.66], [2.42, 4.67, 10.19], [0.77, 4.38, 0.6], [4.64, 6.33, 6.24], [3.32, 11.25, 0.59], [10.7, 8.18, 10.24], [10.43, 3.47, 4.42], [4.99, 3.82, 10.99]], "Si": [[10.96, 4.6, 8.01], [7.65, 10.51, 7.57], [5.36, 9.59, 3.14], [2.64, 9.83, 0.13], [6.55, 3.66, 10.57], [10.11, 6.74, 9.85], [2.37, 4.11, 8.68], [4.45, 2.12, 7.53], [6.2, 0.91, 9.5], [3.22, 6.68, 6.99], [6.72, 0.33, 4.83], [4.87, 0.34, 1.0], [4.95, 5.78, 4.73], [0.38, 4.16, 5.17], [9.27, 0.53, 3.08], [11.15, 9.72, 10.27], [10.47, 4.51, 0.65], [7.38, 6.03, 8.63], [9.32, 3.6, 3.29], [2.15, 6.46, 4.27]], "Zr": [[7.03, 3.77, 6.03], [6.15, 3.1, 2.94], [1.97, 1.08, 5.93]]}}, "density": {"method": "The volume that VASP's r²SCAN+rVV10 gave after the learned potential's quench.", "known_error": "It was 4% from the measured density (root mean square) in 45 oxide glasses and dense films.", "g_per_cm3": 2.37}, "thermal_conductivity": {"method": "Calculated by the harmonic theory of Allen and Feldman, in r²SCAN+rVV10 without spin, by our plane-wave PAW DFT code. That relaxed the cell's atoms again at its volume, to 0.003 eV/Å, and found its force constants by perturbation theory, at 500 eV and Γ. They were interpolated to 4×4×4 wavevectors, with the long-ranged forces of the Born charges. A mode's diffusivity sums its couplings to the others by the heat flux, and we gave that sum's delta function a Gaussian's standard deviation of 1.6 meV, which is four spacings of the lower half of the modes. The modes have Bose–Einstein statistics, and the structure is frozen at every temperature. Anharmonicity, the long free paths of sound waves, any electrons' heat and a film's interfaces are left out.", "known_error": "It usually reads low, and it failed its check on films. For about 55 bulk oxide glasses at room temperature, it gave a median 0.8 of the measured value, and 0.65 to 1.1 for eight in ten. About a quarter of those were measured as diffusivities, which we multiplied by our own heat capacities. For 19 oxide and nitride films the median was 0.8 too, but that range was 0.5 to 1.6, and it predicted the changes between one laboratory's films no better than assuming none. In–Zn and In–Ga–Zn oxides read 0.45 to 0.75, and no oxide of Hf or Zr could be checked. Other temperatures are nearly unchecked, and the cold values can be much lower still, as Si₃N₄'s was at 100 K.", "at_300_k_w_per_m_k": 0.727, "along_x_y_and_z_at_300_k_w_per_m_k": [0.77, 0.691, 0.721], "by_temperature_w_per_m_k": {"100 K": 0.382, "150 K": 0.512, "200 K": 0.604, "250 K": 0.674, "300 K": 0.727, "400 K": 0.804, "500 K": 0.856, "600 K": 0.891}}, "dielectric_response": {"method": "Perturbation theory in r²SCAN+rVV10 by our DFT code, on a shifted 2×2×2 mesh, with the ions' part from the harmonic modes at Γ. One soft mode can dominate that part in a cell.", "known_error": "These weren't themselves checked against measurements. In 356 oxide cells both constants were a median 2% above those of a method in VASP, whose static constant erred by about 25% against measured oxides. That one was 1.6 to 1.8 times too high for five of nine films with much La or Zr, and only 0.4 to 0.6 of the four highest measured constants, those of Nb₂O₅, SrTa₂O₆, LaLuO₃ and a bismuth borate.", "electronic_dielectric_constant": 2.32, "static_dielectric_constant": 4.55, "mean_born_charges_e": {"B": 2.26, "O": -1.67, "Si": 3.35, "Zr": 4.29}}, "run_times": ["r²SCAN+rVV10 relaxation, perturbation theory with a field and Allen–Feldman sums in our DFT code (104 atoms): 506 s on 16 vCPUs (AMD EPYC)."]}